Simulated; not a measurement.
{"formula": "NaAgMoBr6", "space_group": "P-31c", "property": "band gap", "method": {"name": "HSE06, without phonons or spin–orbit coupling", "program": "dft", "known_error": "In our one test on a magnet of a 4d or 5d metal HSE06's gap was about 2 eV wider than the measured one, and in 44 magnetic insulators of 3d metals it missed by 0.7 eV on average."}, "notes": ["The least direct gap is taken within one spin.", "An atomic sphere holds only a third to three quarters of a 4d or 5d ion's spin.", "The remaining notes are on the crystal's structure and ground state.", "r²SCAN+U+rVV10 can choose the wrong magnetic order, or give one to a crystal that really has none."], "caution": "The crystal's structure or ground state is in some doubt; see the notes after the results.", "values": {"band_gap_eV": 0.9, "gap_type": "indirect", "valence_top_at": "M", "conduction_bottom_at": "Γ", "least_direct_gap_eV": 0.97, "least_direct_gap_at": "Γ", "sizes_of_the_largest_moments_within_atomic_spheres_μB": {"Mo": 1.53}}, "structure": {"cell": {"a": 6.925, "c": 12.021}, "sites": [["Na", "2c", "1/3", "2/3", 0.25], ["Ag", "2b", 0, 0, 0], ["Mo", "2d", "2/3", "1/3", 0.25], ["Br", "12i", 0.033, 0.3641, 0.6257]], "relaxed_in": "r²SCAN+U+rVV10 (U = 2.7 eV on Mo)", "starting_structure": "a calculated one from the Alexandria database"}, "ground_state": {"method": "r²SCAN+U+rVV10", "program": "dft", "energy_above_hull_meV_per_atom": 79, "band_gap_eV": 0.17, "magnetic_order": "ferromagnetic"}, "notes_on_the_results": {"notes": ["Both edges belong to the majority spin.", "The remaining notes are on the crystal's structure and ground state.", "The gap in r²SCAN+U+rVV10 may be too narrow, but a U on Mo or W can also open a gap in a crystal that is really a metal."]}, "run_times": {"this_property": ["HSE06 single point with band energies, 3 runs (18 atoms, 18 k-points, spin-polarised): from 76 s to 94 s (both of those: bands at 2 k-points) on 16 vCPUs (Intel Xeon), summing to 4.2 min.", "PBEsol+U single point, 6 runs (18 atoms, 12 k-points, spin-polarised): 12 to 44 s each on 4 vCPUs (Intel Xeon), summing to 2.3 min.", "PBEsol+U search for the lowest filling of the orbitals (18 atoms, 12 k-points, spin-polarised, light settings): 2.4 min on 4 vCPUs (Intel Xeon).", "Together these used 87 vCPU-minutes."]}}